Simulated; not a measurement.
{"series": "A molecule breaks one of a surface atom's bonds (the etchant: Br₂; the proton's relay: none; the atom's end groups: Br₂; the atom's bonds to the solid: 2; the earlier steps: 1 × HBr; the kind of bond: one to the solid)", "what_changes": "the surface and its site, and where an atom has unlike bonds the one that breaks", "about": "These values are gathered from the members' own records, and the series may have further members that aren't given here. A pair of members is compared in the methods that have both. The methods disagree on it if two put it in opposite orders, each by more than any stated margin, and it's otherwise too close to tell if one is within that margin. Signs are counted likewise. A percentage is null where the mean size is within the margin. Agreement between methods doesn't show that they're right.", "quantities": [{"quantity": "the adsorption energy, in eV", "methods_and_checks": ["Plane-wave PAW DFT on slabs in the DFT code, with no zero-point terms. A learned potential proposed the structures, r²SCAN+rVV10 converged them, and any other method is a single point on those. Where 17 saddles from the same search were set against experiments, mostly for small molecules on silicon and metals, r²SCAN+rVV10's energy from the gas was off by 0.38 eV on average (70% of their mean size), and too low in 16. Against seven measured activation energies of eliminations from silanes, halodisilanes and germanes in the gas, r²SCAN+rVV10 with zero-point terms was off by 0.18 eV on average (8%), and missed our mark on the changes between like reactions (0.28 eV off, or about 100% of their mean size). On those molecules ωB97M-V (7%) and CCSD(T) (5%) met our marks. The highest step of one atom's removal didn't predict the measured activation energies of eight whole etches of Si and SiO₂, and missed our mark. Three of those, all by halogens or their atoms, had a stage for which no path to a stable product was found, and the other five were off by 0.8 eV on average (about 80%). RPBE has no dispersion term, so can put a state that dispersion binds, as it does a large adsorbed molecule, far too high. The methods' agreement is therefore also counted without it."], "members": [{"member": "Ge(110), with one H on each top Ge atom; site 1; (*Ge)(*GeH)GeBr₂; bond to *Ge (a back bond)", "note": "Its own record lists a doubt. A search for the etchant's first reaction there has a record of its own. Earlier steps pressed their atoms into a tight place, and the value includes the relief of any strain there.", "r²SCAN+rVV10": -0.49, "HSE06-D3(BJ)": -0.49, "rev-vdW-DF2": -0.5, "RPBE": 0.0, "ωB97M-V": -0.33}, {"member": "Si(111), with one H on each top Si atom; site 1; (*Si)₂SiBr₂; bond to *Si (a back bond)", "note": "Its own record lists a doubt. A search for the etchant's first reaction there has a record of its own. In its product one of the etchant's halogens bridges two atoms.", "r²SCAN+rVV10": -0.41, "HSE06-D3(BJ)": -0.46, "rev-vdW-DF2": -0.42, "RPBE": 0.06, "ωB97M-V": -0.3}], "agreement": {"margin": 0.03, "all methods but RPBE": {"on_each_member's_sign": {"agree": 2, "disagree": 0}, "on_each_pair's_order": {"agree": 0, "disagree": 0, "too_close_to_tell": 1}}, "all methods": {"on_each_member's_sign": {"agree": 0, "disagree": 1, "too_close_to_tell": 1}, "on_each_pair's_order": {"agree": 0, "disagree": 0, "too_close_to_tell": 1}}, "HSE06-D3(BJ) against r²SCAN+rVV10": {"on_each_member's_sign": {"agree": 2, "disagree": 0}, "on_each_pair's_order": {"agree": 0, "disagree": 0, "too_close_to_tell": 1}, "mean_difference": -0.025, "mean_absolute_difference_as_percent_of_the_mean_size": 5.6, "mean_absolute_difference_in_changes_between_members_as_percent_of_their_mean_size": 62.5}, "rev-vdW-DF2 against r²SCAN+rVV10": {"on_each_member's_sign": {"agree": 2, "disagree": 0}, "on_each_pair's_order": {"agree": 1, "disagree": 0}, "mean_difference": -0.01, "mean_absolute_difference_as_percent_of_the_mean_size": 2.2, "mean_absolute_difference_in_changes_between_members_as_percent_of_their_mean_size": 0.0}, "ωB97M-V against r²SCAN+rVV10": {"on_each_member's_sign": {"agree": 2, "disagree": 0}, "on_each_pair's_order": {"agree": 0, "disagree": 0, "too_close_to_tell": 1}, "mean_difference": 0.135, "mean_absolute_difference_as_percent_of_the_mean_size": 30.0, "mean_absolute_difference_in_changes_between_members_as_percent_of_their_mean_size": 62.5}, "RPBE against r²SCAN+rVV10": {"on_each_member's_sign": {"agree": 0, "disagree": 1, "too_close_to_tell": 1}, "on_each_pair's_order": {"agree": 1, "disagree": 0}, "mean_difference": 0.48, "mean_absolute_difference_as_percent_of_the_mean_size": 106.7, "mean_absolute_difference_in_changes_between_members_as_percent_of_their_mean_size": 25.0}}}, {"quantity": "the reaction energy, in eV", "methods_and_checks": ["Plane-wave PAW DFT on slabs in the DFT code, with no zero-point terms. A learned potential proposed the structures, r²SCAN+rVV10 converged them, and any other method is a single point on those. Where 17 saddles from the same search were set against experiments, mostly for small molecules on silicon and metals, r²SCAN+rVV10's energy from the gas was off by 0.38 eV on average (70% of their mean size), and too low in 16. Against seven measured activation energies of eliminations from silanes, halodisilanes and germanes in the gas, r²SCAN+rVV10 with zero-point terms was off by 0.18 eV on average (8%), and missed our mark on the changes between like reactions (0.28 eV off, or about 100% of their mean size). On those molecules ωB97M-V (7%) and CCSD(T) (5%) met our marks. The highest step of one atom's removal didn't predict the measured activation energies of eight whole etches of Si and SiO₂, and missed our mark. Three of those, all by halogens or their atoms, had a stage for which no path to a stable product was found, and the other five were off by 0.8 eV on average (about 80%). RPBE has no dispersion term, so can put a state that dispersion binds, as it does a large adsorbed molecule, far too high. The methods' agreement is therefore also counted without it."], "members": [{"member": "Ge(110), with one H on each top Ge atom; site 1; (*Ge)(*GeH)GeBr₂; bond to *Ge (a back bond)", "note": "Its own record lists a doubt. A search for the etchant's first reaction there has a record of its own. Earlier steps pressed their atoms into a tight place, and the value includes the relief of any strain there.", "r²SCAN+rVV10": -3.01, "HSE06-D3(BJ)": -2.94, "rev-vdW-DF2": -2.76, "RPBE": -2.44, "ωB97M-V": -3.12}, {"member": "Ge(110), with one H on each top Ge atom; site 1; (*Ge)(*GeH)GeBr₂; bond to *GeH (a chain bond)", "note": "Other bonds changed too, so its value isn't this step's. Earlier steps pressed their atoms into a tight place, and the value includes the relief of any strain there."}, {"member": "Ge(111), with one H on each top Ge atom; site 1; (*Ge)₂GeBr₂; bond to *Ge (a back bond)", "note": "Its own record lists a doubt. A search for the etchant's first reaction there has a record of its own. It's to the lowest product found.", "r²SCAN+rVV10": -1.05, "HSE06-D3(BJ)": -0.99, "rev-vdW-DF2": -0.98, "RPBE": -0.31}, {"member": "Si(111), with one H on each top Si atom; site 1; (*Si)₂SiBr₂; bond to *Si (a back bond)", "note": "Its own record lists a doubt. A search for the etchant's first reaction there has a record of its own. It's to the lowest product found.", "r²SCAN+rVV10": -1.05, "HSE06-D3(BJ)": -1.03, "rev-vdW-DF2": -0.92, "RPBE": -0.16, "ωB97M-V": -1.12}], "agreement": {"margin": 0.03, "all methods but RPBE": {"on_each_member's_sign": {"agree": 3, "disagree": 0}, "on_each_pair's_order": {"agree": 2, "disagree": 1}}, "all methods": {"on_each_member's_sign": {"agree": 3, "disagree": 0}, "on_each_pair's_order": {"agree": 2, "disagree": 1}}, "HSE06-D3(BJ) against r²SCAN+rVV10": {"on_each_member's_sign": {"agree": 3, "disagree": 0}, "on_each_pair's_order": {"agree": 2, "disagree": 0, "too_close_to_tell": 1}, "mean_difference": 0.05, "mean_absolute_difference_as_percent_of_the_mean_size": 2.9, "mean_absolute_difference_in_changes_between_members_as_percent_of_their_mean_size": 2.6}, "rev-vdW-DF2 against r²SCAN+rVV10": {"on_each_member's_sign": {"agree": 3, "disagree": 0}, "on_each_pair's_order": {"agree": 2, "disagree": 0, "too_close_to_tell": 1}, "mean_difference": 0.15, "mean_absolute_difference_as_percent_of_the_mean_size": 8.8, "mean_absolute_difference_in_changes_between_members_as_percent_of_their_mean_size": 9.2}, "ωB97M-V against r²SCAN+rVV10": {"on_each_member's_sign": {"agree": 2, "disagree": 0}, "on_each_pair's_order": {"agree": 1, "disagree": 0}, "mean_difference": -0.09, "mean_absolute_difference_as_percent_of_the_mean_size": 4.4, "mean_absolute_difference_in_changes_between_members_as_percent_of_their_mean_size": 2.0}, "RPBE against r²SCAN+rVV10": {"on_each_member's_sign": {"agree": 3, "disagree": 0}, "on_each_pair's_order": {"agree": 2, "disagree": 0, "too_close_to_tell": 1}, "mean_difference": 0.733, "mean_absolute_difference_as_percent_of_the_mean_size": 43.1, "mean_absolute_difference_in_changes_between_members_as_percent_of_their_mean_size": 16.3}}}]}